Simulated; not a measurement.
{"formula": "TiMoNi6", "space_group": "Pmm2", "property": "Bader charges", "method": {"name": "r²SCAN, with Bader's analysis of the density", "program": "our DFT code", "known_error": "In our tests on over 100 crystals, our DFT code's and VASP's mean charges of an element differed by 0.01 e in the median, and by about 0.3 e at most, in perchlorates, where our DFT code's match a calculation with all the electrons."}, "notes": ["A Bader charge is not an oxidation state: in a salt it's usually smaller, and in an alloy it also counts how the atoms share the space.", "Our own script averages the atoms' charges, and gives any maximum of the density on a bond between two like atoms of a non-metal or metalloid to those atoms.", "Electrons between the atoms, as in an electride, count as an atom's unless the density has a maximum there."], "values": {"mean_charges_e": {"Ti": 1.47, "Mo": 0.76, "Ni": -0.37}, "mean_basin_volumes_Å3": {"Ti": 8.9, "Mo": 12.9, "Ni": 11.7}}, "structure": {"cell": {"a": 4.146, "b": 4.997, "c": 4.437}, "sites": [["Ti", "1a", 0, 0, 0], ["Mo", "1d", 0.5, 0.5, 0.3056], ["Ni", "1b", 0, 0.5, 0.9815], ["Ni", "1c", 0.5, 0, 0.3344], ["Ni", "2g", 0, 0.2512, 0.492], ["Ni", "2h", 0.5, 0.2525, 0.813]], "relaxed_in": "r²SCAN", "starting_structure": "a calculated one, made by putting other elements into a structure from the Materials Project or the Crystallography Open Database and relaxing it with the learned potential PET-OMat"}, "ground_state": {"method": "r²SCAN", "program": "our DFT code", "energy_above_hull_meV_per_atom": 18, "magnetic_order": "none"}, "run_times": {"this_property": ["Our DFT code, r²SCAN single point with Bader charges (8 atoms, 896 k-points): 68 s on 4 vCPUs (AMD EPYC)."]}}